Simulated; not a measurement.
{"material": "A free film of tetragonal (P4₂/nmc) ZrO2 with (101) faces, 6 layers of cations thick, at its crystal's own lattice, bare, doped with 1 × (2 Gd for Zr and 1 O vacancy) in the cell", "series": ["A free film of a compound in the phase tetragonal (P4₂/nmc) with (101) faces, 6 layers of cations thick, at its crystal's own lattice, bare, doped with 1 × (2 Gd for the host's cation and 1 O vacancy) in the cell. What changes is the compound.", "A free film of ZrO2, 6 layers of cations thick, with 4 in each, at its crystal's own lattice, doped with 1 × (2 Gd for Zr and 1 O vacancy) in the cell. What changes is the phase and its face.", "A free film of tetragonal (P4₂/nmc) ZrO2 with (101) faces, 6 layers of cations thick, at its crystal's own lattice, bare, doped with 1 × (a dopant's neutral group) in the cell. What changes is the dopant.", "A free film of tetragonal (P4₂/nmc) ZrO2 with (101) faces, 6 layers of cations thick, at its crystal's own lattice, with both faces ended alike, doped with 1 × (2 Gd for Zr and 1 O vacancy) in the cell. What changes is the ending."], "method": "Plane-wave PAW DFT in VASP 6.6.1, with static nuclei and a 600 eV cutoff, on a neutral periodic film of Zr22Gd2O47 with 14 Å of vacuum and a dipole correction. It was cut from the crystal's r²SCAN+rVV10 structure (indexed on a cell of 3.595, 3.595 and 5.204 Å at 90.0°, 90.0° and 90.0°), with a face of 7.189 × 7.275 Å at 60.4°. The 4f shell of Gd is held in the core. Energies are on a 1×2 k-mesh that is shifted off Γ. Levels are on a 2×2 one with Γ, which can miss a band's edge, and so are HSE06's energies, as differences from r²SCAN+rVV10's. One-shot HSE06 is HSE06's energy and levels on r²SCAN+rVV10's orbitals, without self-consistency. There is no vibrational energy, substrate or electrode. The cell has 24 cation sites, 4 in each layer, so the dopants aren't dilute. At each depth the learned potential PET-MAD, with an electrostatic term of ours, searched their sites and surroundings, from the undoped film's r²SCAN+rVV10 structure. The dopants stay in the named layers of cations, or for an anion beside them, and anything that only balances their charge may lie about a layer further. The middle is only 2 layers under a face's, so it isn't the bulk. It is both central layers, which dopants may share, so the sign of the vacuum's step there can depend on which the search took. r²SCAN+rVV10 relaxed the lowest few, with every atom free and steps from PET-MAD, and the other functionals' values are single points on the lowest that keeps the phase, or failing that the lowest. For the solution energy the undoped film takes up 2 cations of bixbyite Gd2O3 and gives off 2 cations of monoclinic ZrO2. By our own mark, a doped film keeps its phase if the bonds of the half of its cations that lie furthest from the dopants are, as vectors, within 0.16 Å of the undoped film's on average.", "known_errors": ["r²SCAN+rVV10's segregation energies, against 4 estimated from annealed surfaces (Y in ZrO2 and Al2O3, Ca in MgO and Mg in Al2O3): 143% off on average (our mark is 50%), and 3 are too large in size; 4 of 4 have the right sign. This missed our marks. Their trends across dopants, and the solution energies, are unchecked.", "The crystals' ionisation energies in HSE06, one-shot or self-consistent, against 9 from photoemission on oxides and GaN: 7% off on average (our mark is 10%), and 3 are too large in size; the changes between them are 71% off (mark 50%), and 24 of 27 go the right way. This missed our marks.", "A search with twice the effort, from another seed, found a lower form, by over 0.05 eV a cell, in 3 of 35 of the dopants' depths that keep their phase. The largest gain was 1.05 eV a cell, or 70% of their mean solution energy.", "In PBEsol, Quantum ESPRESSO's energies for each area differ from VASP's by 1.1% on average, in 82 of our bare films.", "On average over the 319 of our bare ZrO2 films that had both, one-shot HSE06 differs from self-consistent HSE06 by 0.2% in the energy for each area, +0.05 eV (+0.6%) in the ionisation energy and +0.12 eV (+2.4%) in the gap.", "A dopant's own empty level may be further off. One-shot gaps are wider than self-consistent ones by 10% in TiO2, 32% in CeO2, and within 5% of them in our other compounds that had both.", "A doped film often has several nearly tied forms, and which is lowest can change the vacuum's step by 1 eV, or as much as its whole size."], "doubts": ["Some of these results are doubtful; see the notes after them."], "thickness_at_the_crystal's_density_nm": 1.77, "segregation_energy_eV_per_Gd": {"about": "The film's energy with the dopants there, over that with them in its middle.", "in the top layer": {"r²SCAN+rVV10": -0.582, "r²SCAN": -0.565, "PBEsol": -0.494, "LDA": -0.505, "one-shot HSE06": -0.563, "methods_agree_on_the_sign": "yes"}, "in the second layer": {"r²SCAN+rVV10": -0.437, "r²SCAN": -0.437, "PBEsol": -0.398, "LDA": -0.397, "one-shot HSE06": -0.432, "methods_agree_on_the_sign": "yes"}}, "about_the_edges": "Against the vacuum beside each face. The film's own edges are its last filled and first empty levels, wherever in the film they lie.", "the_undoped_film's_own_edges_eV": {"r²SCAN+rVV10": {"top": {"ionisation_energy": 7.14, "electron_affinity": 2.93}, "bottom": {"ionisation_energy": 7.14, "electron_affinity": 2.93}, "gap": 4.21}, "one-shot HSE06": {"top": {"ionisation_energy": 7.88, "electron_affinity": 2.45}, "bottom": {"ionisation_energy": 7.88, "electron_affinity": 2.45}, "gap": 5.44}}, "about_the_sites": "Coordinations are Hoppe's effective ones, with their weighted bond lengths, and charges are Bader's. A vacancy's place is the undoped film's O site that is left over when the others are paired with the doped film's anions. Those often move so that two or more sites share the vacancy, and another of them, a few Å away, could then as well have been given.", "with_the_dopants": {"in the top layer": {"search": "PET-MAD relaxed 804 starts, of which 141 left the phase, and r²SCAN+rVV10 relaxed 4. Of PET-MAD's starts, 8 came from the forms that like dopants or hosts take. The others ended +0.00, +0.03 and +0.06 (out of the phase) eV from this one.", "r²SCAN+rVV10_change_in_the_bonds_far_from_them_A": 0.04, "that_change_in_each_layer_from_the_top_A": [0.4, 0.43, 0.11, 0.03, 0.02, 0.05], "solution_energy_eV_per_Gd": {"r²SCAN+rVV10": -0.738, "r²SCAN": -0.732, "PBEsol": -0.727, "LDA": -0.762, "one-shot HSE06": -0.786, "methods_agree_on_the_sign": "yes"}, "change_from_the_undoped_film_in_the_top's_vacuum_over_the_bottom's_eV": {"r²SCAN+rVV10": -0.13, "r²SCAN": -0.13, "PBEsol": -0.16, "LDA": -0.15}, "the_film's_own_edges_eV": {"r²SCAN+rVV10": {"top": {"ionisation_energy": 6.86, "electron_affinity": 2.77}, "bottom": {"ionisation_energy": 6.99, "electron_affinity": 2.89}, "gap": 4.09}, "one-shot HSE06": {"top": {"ionisation_energy": 7.61, "electron_affinity": 2.27}, "bottom": {"ionisation_energy": 7.74, "electron_affinity": 2.4}, "gap": 5.33}}, "r²SCAN+rVV10_sites": [{"what": "Gd", "depth_under_the_top_layer_A": 0.07, "coordination": 6.6, "bond_A": 2.359, "bader_charge_e": 2.14}, {"what": "Gd", "depth_under_the_top_layer_A": 0.07, "distances_to_those_before_A": [3.54], "coordination": 6.6, "bond_A": 2.359, "bader_charge_e": 2.14}, {"what": "O vacancy", "depth_under_the_top_layer_A": 2.12, "distances_to_those_before_A": [4.05, 4.06]}]}, "in the second layer": {"search": "PET-MAD relaxed 805 starts, of which 96 left the phase, and r²SCAN+rVV10 relaxed 3. Of PET-MAD's starts, 9 came from the forms that like dopants or hosts take. The others ended +0.14 and +0.16 eV from this one.", "r²SCAN+rVV10_change_in_the_bonds_far_from_them_A": 0.03, "that_change_in_each_layer_from_the_top_A": [0.53, 0.33, 0.12, 0.05, 0.02, 0.01], "solution_energy_eV_per_Gd": {"r²SCAN+rVV10": -0.594, "r²SCAN": -0.604, "PBEsol": -0.63, "LDA": -0.653, "one-shot HSE06": -0.655, "methods_agree_on_the_sign": "yes"}, "change_from_the_undoped_film_in_the_top's_vacuum_over_the_bottom's_eV": {"r²SCAN+rVV10": -1.07, "r²SCAN": -1.07, "PBEsol": -0.99, "LDA": -0.99}, "the_film's_own_edges_eV": {"r²SCAN+rVV10": {"top": {"ionisation_energy": 6.07, "electron_affinity": 2.0}, "bottom": {"ionisation_energy": 7.14, "electron_affinity": 3.07}, "gap": 4.07}, "one-shot HSE06": {"top": {"ionisation_energy": 6.81, "electron_affinity": 1.51}, "bottom": {"ionisation_energy": 7.88, "electron_affinity": 2.59}, "gap": 5.3}}, "r²SCAN+rVV10_sites": [{"what": "Gd", "depth_under_the_top_layer_A": 2.96, "coordination": 7.6, "bond_A": 2.349, "bader_charge_e": 2.13}, {"what": "Gd", "depth_under_the_top_layer_A": 3.0, "distances_to_those_before_A": [3.62], "coordination": 7.7, "bond_A": 2.335, "bader_charge_e": 2.13}, {"what": "O vacancy", "depth_under_the_top_layer_A": 0.76, "distances_to_those_before_A": [4.04, 4.22]}]}, "in the middle": {"search": "PET-MAD relaxed 704 starts, of which 640 left the phase, and r²SCAN+rVV10 relaxed 2. Of PET-MAD's starts, 11 came from the forms that like dopants or hosts take. The others ended -0.18 (out of the phase) eV from this one.", "r²SCAN+rVV10_change_in_the_bonds_far_from_them_A": 0.12, "that_change_in_each_layer_from_the_top_A": [0.05, 0.08, 0.28, 0.45, 0.21, 0.23], "solution_energy_eV_per_Gd": {"r²SCAN+rVV10": -0.156, "r²SCAN": -0.166, "PBEsol": -0.233, "LDA": -0.256, "one-shot HSE06": -0.223, "methods_agree_on_the_sign": "yes"}, "change_from_the_undoped_film_in_the_top's_vacuum_over_the_bottom's_eV": {"r²SCAN+rVV10": 0.05, "r²SCAN": 0.05, "PBEsol": 0.06, "LDA": 0.05}, "the_film's_own_edges_eV": {"r²SCAN+rVV10": {"top": {"ionisation_energy": 7.14, "electron_affinity": 2.92}, "bottom": {"ionisation_energy": 7.09, "electron_affinity": 2.87}, "gap": 4.22}, "one-shot HSE06": {"top": {"ionisation_energy": 7.88, "electron_affinity": 2.43}, "bottom": {"ionisation_energy": 7.83, "electron_affinity": 2.38}, "gap": 5.45}}, "r²SCAN+rVV10_sites": [{"what": "Gd", "depth_under_the_top_layer_A": 8.87, "coordination": 7.6, "bond_A": 2.343, "bader_charge_e": 2.13}, {"what": "Gd", "depth_under_the_top_layer_A": 5.96, "distances_to_those_before_A": [3.61], "coordination": 7.8, "bond_A": 2.347, "bader_charge_e": 2.13}, {"what": "O vacancy", "depth_under_the_top_layer_A": 8.27, "distances_to_those_before_A": [4.04, 4.27]}]}}, "r²SCAN+rVV10_structure_with_the_dopants_in_the_top_layer": {"cell_A": [[7.189, 0.0, 0.0], [3.595, 6.325, 0.0], [0.0, 0.0, 30.6]], "fractional_positions": {"O": "0.1092 0.2799 0.7707; 0.6279 0.7254 0.7672; 0.1453 0.7254 0.7672; 0.6026 0.2935 0.7557; 0.2883 0.9220 0.7133; 0.8108 0.8766 0.7069; 0.8284 0.4440 0.7040; 0.2259 0.4437 0.7039; 0.4520 0.5940 0.6669; 0.9673 0.0813 0.6596; 0.4498 0.0812 0.6596; 0.6170 0.2645 0.6200; 0.0804 0.3375 0.6185; 0.6626 0.7269 0.6175; 0.1090 0.7270 0.6175; 0.2722 0.9543 0.5782; 0.7744 0.9497 0.5701; 0.3102 0.3964 0.5636; 0.7917 0.3964 0.5636; 0.9447 0.6089 0.5273; 0.4331 0.6320 0.5253; 0.9833 0.0533 0.5173; 0.4621 0.0533 0.5173; 0.6094 0.2803 0.4779; 0.1084 0.2821 0.4776; 0.6446 0.7157 0.4696; 0.1377 0.7159 0.4696; 0.2792 0.9396 0.4307; 0.7760 0.9458 0.4300; 0.3110 0.3803 0.4207; 0.8082 0.3803 0.4206; 0.4471 0.6055 0.3817; 0.9478 0.6048 0.3816; 0.9786 0.0431 0.3732; 0.4756 0.0437 0.3732; 0.6146 0.2675 0.3330; 0.1128 0.2701 0.3326; 0.6449 0.7096 0.3246; 0.1471 0.7093 0.3244; 0.7857 0.9303 0.2872; 0.2853 0.9330 0.2865; 0.3146 0.3681 0.2787; 0.8121 0.3698 0.2787; 0.9534 0.5922 0.2363; 0.4512 0.5958 0.2359; 0.9802 0.0417 0.2296; 0.4867 0.0405 0.2293", "Zr": "0.9595 0.5795 0.7470; 0.4463 0.6064 0.7395; 0.2968 0.9046 0.6454; 0.7779 0.9424 0.6408; 0.7842 0.4143 0.6405; 0.2998 0.4143 0.6405; 0.1218 0.2546 0.5466; 0.6257 0.7534 0.5465; 0.1191 0.7534 0.5464; 0.6247 0.2489 0.5441; 0.4571 0.5836 0.4503; 0.9602 0.5776 0.4496; 0.4560 0.0828 0.4492; 0.9590 0.0827 0.4492; 0.7961 0.9053 0.3545; 0.2971 0.9036 0.3537; 0.7916 0.4112 0.3523; 0.2932 0.4109 0.3523; 0.1289 0.2322 0.2604; 0.6335 0.2245 0.2600; 0.6276 0.7439 0.2563; 0.1291 0.7436 0.2562", "Gd": "0.9548 0.0961 0.7386; 0.4473 0.0965 0.7385"}}, "notes_on_the_results": {"doubts": ["The film with the dopants in the middle is only metastable. Another, in which the bonds far from them change by 0.43 Å, lies 0.18 eV a cell lower in r²SCAN+rVV10. No barrier towards the lower film was calculated, so this one may only rest on a shoulder on the way there.", "The undoped film may have such a lower form too, whether or not its own record has found one, so this doesn't show that the dopants cause it."]}, "run_times": ["a crystal's r²SCAN+rVV10 relaxation in VASP, with steps from PET-MAD, 2 runs (12 atoms): 274 to 305 s each on 16 vCPUs (AMD EPYC).", "a search of the faces with the learned potential PET-MAD, 2 runs (72 atoms): 197 to 273 s each on 16 vCPUs (Intel Xeon).", "a film's r²SCAN+rVV10 relaxation in VASP, with steps from PET-MAD, 12 runs (71 to 72 atoms): 602 to 3,273 s each on 16 vCPUs (AMD EPYC, Intel Xeon).", "a search of the dopants' sites with the learned potential PET-MAD, 12 runs (71 atoms): 320 to 844 s each on 32 vCPUs (AMD EPYC, Intel Xeon).", "a search of the dopants' sites with the learned potential PET-MAD, 6 runs (71 atoms): 79 to 217 s each on 8 vCPUs (AMD EPYC, Intel Xeon).", "a film's single points in VASP, in r²SCAN+rVV10, r²SCAN, PBEsol and the LDA, with Bader's charges by critic2, 4 runs (71 to 72 atoms): 1,544 to 1,653 s each on 16 vCPUs (AMD EPYC, Intel Xeon).", "a film's one-shot HSE06 single point in VASP, after one in r²SCAN+rVV10, 4 runs (71 to 72 atoms): 1,091 to 1,364 s each on 32 vCPUs (AMD EPYC, Intel Xeon).", "a crystal's single points in VASP, in r²SCAN+rVV10, r²SCAN, PBEsol and the LDA, with Bader's charges by critic2 (12 atoms): 263 s on 8 vCPUs (AMD EPYC).", "a crystal's one-shot HSE06 single point in VASP, after one in r²SCAN+rVV10, 2 runs (12 atoms): 197 to 312 s each on 8 vCPUs (AMD EPYC).", "a crystal's r²SCAN+rVV10 relaxation in VASP, with steps from PET-MAD (40 atoms): 1,020 s on 32 vCPUs (Intel Xeon).", "a crystal's single points in VASP, in r²SCAN+rVV10, r²SCAN, PBEsol and the LDA, with Bader's charges by critic2 (40 atoms): 700 s on 32 vCPUs (AMD EPYC).", "a crystal's one-shot HSE06 single point in VASP, after one in r²SCAN+rVV10 (40 atoms): 790 s on 16 vCPUs (AMD EPYC).", "a crystal's single points in VASP, in r²SCAN+rVV10, r²SCAN, PBEsol and the LDA, with Bader's charges by critic2 (12 atoms): 179 s on 16 vCPUs (AMD EPYC)."]}